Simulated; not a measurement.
{"material": "amorphous Mg₀.₈Ga₀.₂O₁.₁ on monolayer WSe₂", "family": "amorphous insulators on monolayer channels", "design": {"channel": "WSe2", "host": "Mg", "guest": "Ga", "share": 0.2, "nitrogen": 0}, "what": "band alignment of amorphous Mg₀.₈Ga₀.₂O₁.₁ and monolayer WSe₂, as the mean of 16 stacks", "method": "A stack is periodic, with one perfect trigonal prismatic sheet of 12 formula units between the two faces of a film of the insulator. The film was melted and quenched alone by the learned potential PET-MAD, with every mass set to 25 u, and four hydrogens on each face, which extra anions balance (two H₂O in an oxide). Restraints kept it within 21 Å, the anions apart, and each hydrogen on an anion near its face. That potential, with D3's dispersion, laid the sheet on the film and set the stack's height. Then r²SCAN+rVV10 relaxed its atoms for up to about eight steps at Γ, and r²SCAN at one other k-point lined up the sheet and the film's middle by the potentials at their atoms. The insulator's edges are medians over 6 cells of the glass alone, which PET-MAD quenched and r²SCAN relaxed. They are from PBE0 with 1/ε∞ of exact exchange, in one snapshot of PET-MAD's zero-point and 300 K vibrations. The sheet is cut from the 2H crystal, as r²SCAN+rVV10 relaxes that. Its edges are the free sheet's in HSE06, each moved as spin–orbit coupling moves r²SCAN's. The code is our DFT code, but for the crystal, the spin–orbit shifts and the glass's ε∞, which are VASP's. The optical permittivity is from r²SCAN in VASP.", "check_against_measurements": {"summary": "This method failed its check, against 20 barriers for holes by photoemission on MoS₂ and WS₂ of one or more layers. A change of insulator was 1.31 eV off (root mean square), where 0.5 was allowed and predicting no change gives 1.28. The values were 1.0 eV off, and the worst, one each of TiO₂ and ZnO, 2.5 eV. Three changes of channel on silica were 0.95 eV off, against 0.57. Six conduction edges by internal photoemission were from 0.4 eV too low to 1.4 eV too high. These figures are from before hydrogen was tethered to the anions in the melt. The channel's gap, which the barrier for electrons subtracts, is unchecked, as are the density, the permittivity and the bonds.", "properties": {}}, "caveats": ["The barriers rest on the dipoles of the film's faces, which the potential and the assumed amount of hydrogen set, and the standard errors leave that out. The potential feels no long-range field, and nothing keeps a film unpolarised. So a stack's barriers are for the film's middle, between faces whose own can differ by 2 eV. An insulator that is grown on a sheet may meet it quite differently, and its screening of the sheet's gap isn't included.", "A stack has a gap if r²SCAN gives it over 0.3 eV at its one k-point. The others are averaged in, and the mean is unsound if they are the majority.", "By our own rule, a cell is partly crystallised if its cations' strongest Bragg peak is over half a perfect crystal's. Glassy ones have 0.15 to 0.4 of it, and some lie between.", "The hybrid's gaps of these glasses can miss those of real films by about 2 eV either way. Silica's is 9.9 eV against a measured 8.9 (Afanas'ev and Stesmans, 2000).", "The quick quench leaves defects in some films, such as molecules of water, or silicon with under four anions."], "percent_of_stacks_with_a_gap": 100.0, "channel_gap_ev": 1.763, "values": {"electron_barrier_ev": 1.534, "hole_barrier_ev": 2.04, "insulator_gap_ev": 5.337, "density_g_cm3": 3.383, "optical_permittivity": 2.985}, "standard_errors_of_sampling": {"electron_barrier_ev": 0.072, "hole_barrier_ev": 0.078, "insulator_gap_ev": 0.057, "density_g_cm3": 0.022, "optical_permittivity": 0.01}, "standard_deviation_between_stacks_ev": 0.261, "with_the_glass_edges_from": {"r2scan": {"electron_barrier_ev": 0.865, "hole_barrier_ev": 0.436}, "hse06": {"electron_barrier_ev": 1.078, "hole_barrier_ev": 1.233}, "dielectric_dependent_pbe0_at_rest": {"electron_barrier_ev": 1.65, "hole_barrier_ev": 2.208}}, "partly_crystallised_but_counted_with_the_rest": {"stacks": "0 of 16", "cells_of_the_glass": "0 of 6"}, "estimate_for_four_sheets": {"how": "No such stack was calculated. Four free sheets' edges are placed by the potentials at their outermost sheet's atoms, in the monolayer's line-up. They are from a 6×6 k-mesh, which can widen the gap by about 0.1 eV.", "electron_barrier_ev": 1.65, "hole_barrier_ev": 2.097, "channel_gap_ev": 1.59}, "definitions": "The barrier for holes is the channel's valence edge less the insulator's, and that for electrons is the insulator's conduction edge less the channel's. By our own rule, the glass's valence edge passes over one filled level for every 20 anions, which in oxides usually puts it 0.2 to 0.7 eV under the highest, and with nitrogen can put it further. Its conduction edge passes over up to as many empty levels that are spread over fewer than ten atoms.", "run_times": ["r²SCAN and HSE06 on the channel in our DFT code, 2 runs (3 to 12 atoms): 24 to 45 s each on 16 vCPUs (AMD EPYC, Intel Xeon).", "melt, quench and vibrations of the glass with PET-MAD, 6 runs (126 atoms): 2,726 to 3,379 s each on 4 vCPUs (AMD EPYC).", "r²SCAN relaxation of the glass in our DFT code, 6 runs (126 atoms): 96 to 227 s each on 16 vCPUs (AMD EPYC).", "levels of the glass in our DFT code, once with HSE06 and twice with dielectric-dependent PBE0, 6 runs (126 atoms): 321 to 551 s each on 16 vCPUs (AMD EPYC).", "melt and quench of the film with PET-MAD, 16 runs (159 atoms): 1,903 to 3,832 s each on 4 vCPUs (AMD EPYC).", "relaxation of the sheet on the film with PET-MAD and D3, 16 runs (195 atoms): 452 to 760 s each on 4 vCPUs (AMD EPYC).", "r²SCAN+rVV10 relaxation of the stack in our DFT code, 16 runs (195 atoms): 82 to 324 s each on 16 vCPUs (AMD EPYC, Intel Xeon)."]}